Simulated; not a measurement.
{"formula": "Sc12Ni5Sn", "space_group": "Immm", "property": "relaxed structure and formation energy", "method": {"name": "r²SCAN", "program": "dft", "known_error": "On magnetic metals in our tests, it missed measured formation enthalpies by 0.08 eV per atom and volumes by 2% on average. Its competing phases and elements may have used any of our builds. Put on one zero, their energies agreed within 0.13 meV per atom in nine of ten, but about one magnetic run in fifty ended in another state."}, "notes": ["A learned potential took the relaxation's first steps, and DFT finished it. No distortion of lower symmetry was looked for, except any that an order of spins or orbitals brings, so the crystal may be unstable against one.", "The values with spin–orbit coupling rest on a further run, with no atom moved and the spins started along c. All the others leave it out.", "The hull is built from a list of measured and predicted phases of these elements, in the same method. Most of those were relaxed by a learned potential and then loosely by DFT, which in a few left the potential's cell as it was.", "In our tests the cohesive energies of 22 transition metals missed by 0.4 eV per atom on average, and a compound carries its elements' errors in proportion.", "The states at the Fermi level are averaged over about 0.1 eV.", "A label such as Sc1 counts that element's sites, in the structure's order.", "The formation energy is relative to hcp Sc (ferromagnetic in r²SCAN, unlike the real metal; the moments lower that metal by about 40 meV per Sc atom), ferromagnetic fcc Ni and grey Sn.", "Our list of phases has no other structure of this formula, so none was compared.", "r²SCAN puts grey tin, the reference for Sn, about 0.1 eV per atom too far below white tin, the metal (against the real difference in Mehl et al., arXiv:2010.07168). So a metal's formation energy can be about 0.1 eV too high for each Sn atom, as our fit to measured intermetallics also finds, with a wide scatter. That changes its energy above the hull only where elemental Sn is a competing phase."], "caution": "Some of these results are doubtful; see the notes after them.", "structure": {"cell": {"a": 8.714, "b": 8.816, "c": 9.233}, "sites": [["Sc", "8l", 0, 0.1966, 0.217], ["Sc", "8m", 0.3013, 0, 0.3224], ["Sc", "8n", 0.2878, 0.1822, 0], ["Ni", "2a", 0, 0, 0], ["Ni", "4g", 0, 0.358, 0], ["Ni", "4j", 0.5, 0, 0.1284], ["Sn", "2c", 0.5, 0.5, 0]], "relaxed_in": "r²SCAN", "before_relaxation": {"source": "a calculated one from the Alexandria database", "space_group": "Immm", "cell": {"a": 8.747, "b": 8.812, "c": 9.287}, "sites": [["Sc", "8l", 0, 0.1961, 0.2204], ["Sc", "8m", 0.3004, 0, 0.3218], ["Sc", "8n", 0.2853, 0.1825, 0], ["Ni", "2a", 0, 0, 0], ["Ni", "4g", 0, 0.3564, 0], ["Ni", "4j", 0.5, 0, 0.1281], ["Sn", "2c", 0.5, 0.5, 0]]}}, "values": {"formation_energy_eV_per_atom": -0.409, "energy_above_hull_meV_per_atom": 0, "cohesive_energy_eV_per_atom": 4.57, "band_gap_eV": 0.0, "states_at_fermi_level_per_eV_per_atom": 0.89, "unenhanced_sommerfeld_coefficient_mJ_per_K2_per_mol_of_atoms": 2.1, "density_g_per_cm3": 4.46, "volume_Å3_per_atom": 19.7, "magnetic_order": "ferromagnetic", "kind_of_order_is_decided_in_this_method": false, "net_moment_μB_per_formula_unit": 0.77, "formation_energy_with_spin_orbit_eV_per_atom": -0.409, "band_gap_with_spin_orbit_eV": 0.0, "states_at_fermi_level_with_spin_orbit_per_eV_per_atom": 0.89, "dimensions_of_bonding": 3, "is_polar": false, "nearest_neighbours_Å": {"Ni–Ni": 2.37, "Sc–Ni": 2.46, "Sc–Sn": 3.1}, "neighbours": {"Sc1": "3 Ni (1 at 2.46, 1 at 2.65 and 1 at 3.03 Å, the nearest two 76° apart), 1 Sn at 3.14 Å and 9 Sc at 3.21 to 3.47 Å", "Sc2": "3 Ni (1 at 2.49 and 2 at 2.69 Å), 1 Sn at 3.10 Å and 10 Sc at 3.21 to 3.46 Å", "Sc3": "4 Ni (2 at 2.72, 1 at 2.95 and 1 at 2.98 Å), 10 Sc at 3.21 to 3.70 Å and 1 Sn at 3.36 Å", "Ni1": "8 Sc (4 at 2.65 and 4 at 2.98 Å)", "Ni2": "8 Sc (2 at 2.46, 4 at 2.69 and 2 at 2.95 Å) and 1 Ni at 2.50 Å", "Ni3": "1 Ni at 2.37 Å and 8 Sc (2 at 2.49, 4 at 2.72 and 2 at 3.03 Å)", "Sn": "12 Sc (4 at 3.10, 4 at 3.14 and 4 at 3.36 Å) [icosahedron]"}, "lowest_mixture_of_other_formulas": [{"formula": "Sc2Ni", "space_group": "Pnma", "share_of_atoms": 0.5, "formation_energy_eV_per_atom": -0.337, "structure_is_by_analogy": true}, {"formula": "Sc6Ni2Sn", "space_group": "Immm", "share_of_atoms": 0.5, "formation_energy_eV_per_atom": -0.448, "structure_is_by_analogy": true}], "energy_above_that_mixture_meV_per_atom": -16}, "notes_on_the_results": {"notes": ["The relaxed crystal is itself among the listed phases, one from Alexandria.", "The magnetic order is undecided, since the lowest states are too close to rank with confidence. DFT often gives a metal weak moments that the real one lacks, so this one's may not be real."]}, "run_times": {"relaxation_and_ground_state": ["The learned potential PET-OMat, first guess at the structure, which DFT may not use (18 atoms): 9 s on 4 vCPUs (AMD EPYC).", "r²SCAN single point, 2 runs (18 atoms): 22 s (5×5×5 k-mesh, light settings) and 29 s (3×3×3 k-mesh, spin-polarised) on 4 vCPUs (AMD EPYC).", "r²SCAN single point, 8 runs: from 17 s (18 atoms, 5×5×5 k-mesh, spin-polarised, light settings) to 2.9 min (36 atoms, 96 k-points, spin-polarised, light settings) on 16 vCPUs (AMD EPYC), summing to 7.6 min.", "r²SCAN relaxation, 2 runs (18 atoms, 108 k-points, spin-polarised, 6 steps): 39 to 53 s each on 16 vCPUs (AMD EPYC).", "r²SCAN single point with band energies (18 atoms, 256 k-points, bands at 102 k-points, spin-polarised): 61 s on 16 vCPUs (AMD EPYC).", "r²SCAN single point with density of states (18 atoms, 4×4×4 k-mesh, 8×8×8 k-mesh for the density of states, spin-polarised): 36 s on 16 vCPUs (AMD EPYC).", "r²SCAN+SOC single point with density of states (18 atoms, 4×4×4 k-mesh, 8×8×8 k-mesh for the density of states): 2.3 min on 16 vCPUs (AMD EPYC).", "Together these used 3.5 vCPU-hours."]}}